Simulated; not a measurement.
{"formula": "RbGdTe4", "space_group": "P4/nbm", "property": "orbital make-up of the electronic states", "method": {"name": "r²SCAN+rVV10, with Löwdin's projections of the states", "program": "our DFT code", "known_error": "In our tests on 61 crystals, our DFT code and VASP agreed within 0.05 eV on a centre and 1 point on a share nine times in ten, but another choice of orbitals often changes a share by 10 to 60% of itself, and typically moves a centre by 0.1 eV, or by 0.3 for an early metal's d and 0.7 for a metal's p."}, "notes": ["Our DFT code projects the states on free atoms' orbitals, made orthogonal by Löwdin's method, and our own script averages over energy, so counts and shares are approximate.", "A shell's centre is the mean energy of the middle 80% of its filled states, over all its element's atoms, and its marks are the means around their 10% and 90% points. Its count includes its share of the bonds, so a formally empty shell has one too.", "r²SCAN puts Gd's filled 4f states about 3 eV too high, and its empty ones too low.", "Energies are from the valence-band top, and states are counted down to −12 eV, or −17 for Rb 4p, Gd 5d, Te 5s and Te 5p. A shell may have gaps between its marks, so its centre is a mean and needn't be a level. Weight in a distant band can pull a mark far out, and the centre too.", "The shares of the highest filled and the lowest empty state are means over any states that are degenerate with them. Those within 0.3 eV can differ, since a flatter band nearby can outweigh that state.", "The rest of the states lies in shells that aren't named, such as most elements' outer s, or in no orbital, as between the atoms. Most metals' empty p shells aren't projected on, so their neighbours' counts and shares take in part of that weight.", "The d shell of Gd is wide enough to take in part of the neighbours' states, so its weight in the filled states can be too high.", "These states are calculated without spin–orbit coupling, which would split Gd 4f, Rb 4p and Te 5p.", "The remaining notes are on the crystal's structure and ground state.", "r²SCAN+rVV10 can choose the wrong magnetic order, or give one to a crystal that really has none."], "caution": "The crystal's structure or ground state is in some doubt; see the notes after the results.", "values": {"filled_shells": {"Rb 4p": {"electrons_per_atom": 6.0, "centre_eV": -11.81, "lower_mark_eV": -12.0, "upper_mark_eV": -11.7}, "Gd 5d": {"electrons_per_atom": 2.0, "centre_eV": null, "lower_mark_eV": null, "upper_mark_eV": -1.2}, "Gd 4f": {"electrons_per_atom": 7.1, "centre_eV": -5.81, "lower_mark_eV": -5.8, "upper_mark_eV": -5.8}, "Te 5s": {"electrons_per_atom": 1.8, "centre_eV": -11.34, "lower_mark_eV": -12.8, "upper_mark_eV": -9.0}, "Te 5p": {"electrons_per_atom": 4.4, "centre_eV": -2.87, "lower_mark_eV": -5.2, "upper_mark_eV": -1.3}}, "shares_within_0.3_eV_of_the_valence_band_top_percent": {"Te 5p": 78, "Gd 5d": 13, "Gd 4f": 7, "the rest": 1}, "shares_within_0.3_eV_of_the_conduction_band_bottom_percent": {"Te 5p": 60, "Gd 5d": 19, "Gd 4f": 7, "Te 5s": 7, "the rest": 7}, "shares_of_the_highest_filled_state_percent": {"Te 5p": 76, "Gd 5d": 14, "Gd 4f": 10, "the rest": 1}, "shares_of_the_lowest_empty_state_percent": {"Te 5p": 56, "Gd 5d": 25, "Te 5s": 10, "Gd 4f": 3, "the rest": 7}}, "structure": {"origin_choice": 2, "cell": {"a": 6.871, "c": 8.988}, "sites": [["Rb", "2a", 0.25, 0.25, 0], ["Gd", "2b", 0.25, 0.25, 0.5], ["Te", "8m", 0.1061, 0.8939, 0.2949]], "relaxed_in": "r²SCAN+rVV10", "starting_structure": "a measured one from the Crystallography Open Database"}, "ground_state": {"method": "r²SCAN+rVV10", "program": "our DFT code", "energy_above_hull_meV_per_atom": 0, "magnetic_order": "antiferromagnetic"}, "notes_on_the_results": {"notes": ["Part of Gd 5d lies far down, among the s bands, which pull its lower mark down to −10.2 eV, and can pull its centre too, which comes out at −3.30 eV, so neither is given as a value.", "The highest energy at which Rb 4p holds most of the states is −11.64 eV, and the next band begins 0.80 eV above that.", "The remaining notes are on the crystal's structure and ground state.", "In r²SCAN+rVV10, a gap as narrow as this crystal's is often half the real one, or less."]}, "run_times": {"this_property": ["Our DFT code, r²SCAN+rVV10 single point with density of states (24 atoms, 4×4×4 k-mesh, 7×7×7 k-mesh for the density of states, spin-polarised): 3.6 min on 16 vCPUs (AMD EPYC)."]}}